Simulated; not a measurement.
{"formula": "V2PdPt3", "space_group": "Pmm2", "property": "surface energy and work function", "of": {"face": "(1 1 0)", "termination": "V2PdPt3, with V2PdPt3 at 2.23 Å beneath it as cut"}, "method": {"name": "r²SCAN on a slab", "program": "dft", "known_error": "In our r²SCAN tests on four faces of Fe and Ni, work functions were 0.25 to 1.0 eV too low, and Fe's mean surface energy matched measurement; other magnets' are untested."}, "notes": ["The slab was started in the crystal's magnetic order, and no other was tried at the face.", "The surface stress is rough: in our test on one face of a metal, it went from 0.8 to 1.9 N/m with the mesh and the thickness.", "The moments are sizes, for each element's outermost atoms, however deep those lie. Each is within a sphere whose radius is about 0.4 of its atom's shortest bond, so a change in that bond at the face changes the value by that alone.", "The cut breaks 15.4 V–Pt (2.69 to 2.72 Å), 12.8 Pt–Pt (2.73 to 2.79 Å), 5.1 Pd–Pt (2.75 Å), 5.1 V–Pd (2.73 Å), 5.1 V–V (2.73 Å) and 2.6 Pd–Pd (2.73 Å) bonds per nm², for the two new faces together.", "The slab is bare and stoichiometric. A learned potential (PET-OMat) chose its cut and starting positions, from which r²SCAN relaxed it. A reconstruction may have been missed, and no other thickness was tried.", "The values leave out spin–orbit coupling.", "The remaining notes are on the crystal's structure and ground state.", "r²SCAN can give a metal moments that are too large, or that the real one lacks, and can choose the wrong order."], "structure": {"cell": {"a": 2.731, "b": 3.822, "c": 8.335}, "sites": [["V", "1a", 0, 0, 0], ["V", "1d", 0.5, 0.5, 0.4995], ["Pd", "1a", 0, 0, 0.6648], ["Pt", "1a", 0, 0, 0.3422], ["Pt", "1d", 0.5, 0.5, 0.1624], ["Pt", "1d", 0.5, 0.5, 0.836]], "relaxed_in": "r²SCAN", "starting_structure": "a calculated one from the Open Quantum Materials Database", "slab": {"atoms": 36, "thickness_A": 13.4, "surface_cell": {"a": 4.69, "b": 8.33, "gamma": 90.0}}}, "values": {"surface_energy_J_per_m2": 1.98, "work_function_eV": 4.9, "tensile_surface_stress_averaged_over_directions_N_per_m": 1.9, "outer_atoms_move_out_from_slab_middle_A": {"Pt": -0.03, "Pd": 0.04, "V": -0.06}, "moment_within_spheres_of_topmost_atoms_μB": {"V": 1.79}, "their_moment_within_spheres_in_the_crystal_μB": {"V": 1.2}}, "ground_state": {"method": "r²SCAN", "program": "dft", "energy_above_hull_meV_per_atom": 5, "magnetic_order": "antiferromagnetic"}, "run_times": {"this_property": ["The learned potential PET-OMat, first guess at the structure, which DFT may not use (12 atoms): 13 s on 4 vCPUs (Intel Xeon).", "The learned potential PET-OMat, screening and relaxations of candidate slabs, 3 runs (at most 96 atoms): from 30 s (1 face) to 1.9 min (12 faces) on 16 vCPUs, summing to 3.4 min.", "r²SCAN relaxation in a fixed cell, 4 runs (spin-polarised, cell with vacuum): from 55 s (24 atoms, 64 k-points, 4 steps) to 3.6 min (36 atoms, 35 k-points, 4 steps) on 16 vCPUs (AMD EPYC), summing to 8.1 min.", "r²SCAN single point, 7 runs (spin-polarised): from 56 s (24 atoms, 144 k-points, cell with vacuum) to 3.5 min (36 atoms, 84 k-points, cell with vacuum) on 16 vCPUs (AMD EPYC), summing to 12 min.", "Together these used 6.3 vCPU-hours.", "These runs were for 4 cuts of its faces together."]}}